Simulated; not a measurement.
{"formula": "RbCoRhS3", "space_group": "P2_1/m", "property": "altermagnetism and spin splitting", "method": {"name": "r²SCAN", "program": "dft", "known_error": "Its classing of a given order agreed with a second analysis for all 137 antiferromagnets in our tests, so it is as sure as the calculated order and structure."}, "notes": ["These values belong to the calculated collinear order, which may well not be the real one, and another order would have others.", "In the calculated order, spins are opposed in half of the Co–Co pairs at 2.56 Å and in all at 3.65 Å. The real crystal's pattern can be another.", "The remaining notes are on the crystal's structure and ground state.", "A non-collinear magnetic order, of which none was calculated, may be lower.", "r²SCAN's large moments can open a gap in a chalcogenide or pnictide of Fe, Co or Ni that is really a metal, as FeSe is, though a real gap may also be over twice as wide.", "r²SCAN can choose the wrong magnetic order, or give one to a crystal that really has none."], "caution": "The crystal's structure or ground state is in some doubt; see the notes after the results.", "values": {"is_altermagnet": false, "largest_spin_moment_within_a_sphere_μB": 2.13}, "structure": {"cell": {"a": 8.352, "b": 3.648, "c": 9.323, "beta": 115.1}, "sites": [["Rb", "2e", 0.2346, 0.25, 0.2524], ["Co", "2e", 0.0846, 0.25, 0.5998], ["Rh", "2e", 0.6715, 0.25, 0.1511], ["S", "2e", 0.1354, 0.25, 0.8548], ["S", "2e", 0.5226, 0.25, 0.8723], ["S", "2e", 0.7784, 0.25, 0.4425]], "relaxed_in": "r²SCAN", "starting_structure": "a calculated one from the Alexandria database"}, "ground_state": {"method": "r²SCAN", "program": "dft", "energy_above_hull_meV_per_atom": 12, "magnetic_order": "antiferromagnetic"}, "notes_on_the_results": {"notes": ["It isn't an altermagnet, since a translation takes one spin's atoms to the other's, which makes the two spins' bands the same at every k-point. None of the orders that were searched is one.", "The remaining notes are on the crystal's structure and ground state.", "In its magnetic order, a distortion strains the crystal by up to 1.4% and shifts atoms by up to 0.06 Å, which is averaged out in the structure that is given."]}}